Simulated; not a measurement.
{"material": "amorphous SiO₂/largely crystalline HfO₂ with an oxide layer of 75% Dy and 25% Nb", "family": "dipole layers between amorphous silica and largely crystalline hafnia", "design": {"dopant": "Dy", "codopant": "Nb", "share": 25}, "added_cations_1e14_per_cm2": {"Dy": 5.44, "Nb": 1.81}, "method": "Learned potentials made this structure. NEP89 quenched the two films, and PET-MAD relaxed them, and then, with every mass set to 25 u, melted the middle of the stack at 5000 K, held it at 3200 K for 4.5 ps, cooled it to 1400 K in 9 ps and then to 100 K, and relaxed it. r²SCAN in our DFT code at 500 eV (PAW, Γ point, dipole correction) then relaxed it for up to 12 steps, towards 0.12 eV/Å. Atoms tagged 0 stayed where the potentials put them, and those tagged 2 moved as one body. The undoped stacks' and crystalline oxides' values were calculated beforehand in our DFT code, with the same PAW files. A threshold shift is the vacuum step of a blank, which is the same stack with a layer of HfO₂, less this stack's. The learned potential is poor for open 4f shells, so it melted Y in place of Dy, and only the DFT relaxation tells the two apart. There Dy is trivalent, with its 4f electrons held in the core, so their levels are left out of the gap.", "check_against_measurements": "This method missed its check: for six elements, differences between mean shifts were 0.32 V off, where 0.25 was allowed and predicting no change gives 0.44. That supports a large change's direction, and not its size. The other quantities are unchecked. Measured with Dy alone, in other stacks: about −0.25 V from a 1 nm cap, of which an unknown share reached the interface (Van Elshocht et al., Journal of Vacuum Science and Technology B 27, 209, 2009). No measured shift was compared for Nb.", "limits": "There is no silicon channel, gate metal or fixed charge, and the layer was put at the interface by hand. The potentials have no explicit long-range electrostatics. PET-MAD's energies favour large dipoles more than r²SCAN's do, so it probably exaggerates differences between layers. The slab's free faces can set its gap. The melt's height is fixed by an assumed volume for each oxide, which the added thickness mostly repeats.", "note": "This is one small glass. Its step scatters from glass to glass by 0.6 to 1.2 V, depending on the layer, so only the mean of many is a prediction. A state's shares are as our DFT code divides it among the atoms, and another division would give other shares.", "caution": "Some of these results are doubtful; see the notes after them.", "zero_of_the_shifts": "The blank only adds HfO₂ to HfO₂, which should shift nothing, yet its vacuum step lies 0.26 ± 0.05 V from that of the stack with no layer, for an unknown cause. So the zero of these shifts is unsure by about that much, and those from the blank were mostly more negative than the measured ones.", "threshold_shift_of_all_cells_V": {"mean": -0.32, "standard_error": 0.066, "cells": 128, "mean_from_the_stack_with_no_layer": -0.056}, "r2SCAN": {"vacuum_step_hafnia_less_silica_eV": -0.652, "slab_gap_eV": 3.492, "highest_filled_state_shares": {"O": 0.95, "Si": 0.0, "Hf": 0.05, "Dy": 0.0, "Nb": 0.0}, "lowest_empty_state_shares": {"O": 0.33, "Si": 0.03, "Hf": 0.0, "Dy": 0.01, "Nb": 0.63}, "threshold_shift_V": -1.21, "largest_force_left_eV_per_angstrom": 0.119, "dopants": {"Dy": {"effective_coordination_number": 5.04, "oxygen_bond_angstrom": 2.261, "share_of_its_oxygens_on_Si": 0.59, "share_of_its_oxygens_on_Hf": 0.48}, "Nb": {"effective_coordination_number": 4.42, "oxygen_bond_angstrom": 1.887, "share_of_its_oxygens_on_Si": 0.5, "share_of_its_oxygens_on_Hf": 0.3}}, "Si_O_Si_bridges": 38, "oxygens_on_one_Si": 20, "O_O_bonds": 0}, "structure_from_the_learned_potentials": {"cell_angstrom": [10.5, 10.5, 29.0], "elements": "O O O O Si O Si O O O O O Si O O Si Si Si O Si Si O O O Si O Si O O Si O O O Si O O O O O Si Si O O Si O O O O O Si Si O O O O O O Si Si O Si O O O Si Si O O Si O O Si O Hf Hf O O O O O O O O O O O O Hf O O Hf Hf O O O Hf Hf O O Hf O Hf Hf O Hf Hf Hf Hf O O Hf O Hf O O O O O O O O O O Hf O O O O Hf Hf Hf Hf O O O O Hf O Hf O O Hf O O O Dy Dy O O Nb Nb O O O O O Dy O O O O Dy O Dy Dy O", "tags": "0100111100100001010001101111000100100000111011001000101111110001101011012121122222111221122212221112111211211122221211112111212221121222222121111111111111111111111111", "positions_angstrom": [[7.958, 3.794, 7.442], [6.125, 8.573, 9.817], [5.118, 6.359, 5.142], [9.864, 5.05, 5.892], [2.881, 9.762, 9.266], [0.594, 2.899, 9.395], [10.424, 3.105, 14.545], [6.921, 1.02, 12.584], [9.252, 0.925, 7.594], [0.346, 1.408, 5.461], [2.161, 4.721, 11.403], [6.62, 9.999, 7.456], [1.799, 3.466, 8.405], [5.679, 4.941, 7.231], [5.818, 0.955, 5.283], [10.001, 7.434, 14.968], [1.825, 1.175, 6.138], [6.067, 8.047, 11.333], [1.164, 7.209, 6.349], [4.845, 2.131, 5.834], [5.746, 4.946, 5.598], [6.403, 4.134, 9.495], [9.26, 10.494, 12.367], [1.703, 10.051, 6.144], [1.01, 1.487, 10.073], [4.793, 8.53, 12.23], [7.041, 5.303, 10.523], [9.771, 2.596, 18.198], [5.318, 7.782, 7.472], [0.31, 5.913, 6.923], [3.46, 8.271, 5.797], [10.202, 3.696, 16.061], [8.858, 8.914, 8.623], [5.643, 9.071, 8.405], [2.764, 8.967, 10.645], [2.117, 8.838, 8.223], [7.311, 4.863, 5.134], [4.976, 3.59, 5.082], [1.847, 2.175, 7.426], [2.095, 8.552, 6.624], [9.24, 7.383, 9.259], [7.308, 8.93, 11.952], [7.846, 0.386, 10.047], [9.296, 1.217, 5.964], [7.433, 4.4, 11.792], [3.095, 3.494, 9.406], [4.357, 10.012, 8.723], [9.771, 6.56, 7.949], [8.064, 6.332, 9.759], [6.4, 3.652, 7.915], [5.002, 7.804, 5.872], [8.697, 2.614, 5.388], [10.157, 7.702, 10.544], [8.28, 0.032, 5.415], [10.352, 0.366, 9.934], [7.272, 2.33, 18.35], [9.584, 8.901, 14.429], [9.036, 0.007, 8.955], [7.796, 0.01, 11.644], [7.097, 4.088, 16.533], [6.719, 10.214, 5.819], [3.318, 1.574, 5.56], [5.481, 2.404, 7.344], [1.775, 2.075, 11.455], [5.152, 1.658, 15.94], [8.514, 4.124, 5.946], [2.284, 0.724, 9.448], [6.064, 8.851, 5.194], [2.882, 3.317, 11.035], [2.332, 7.358, 12.489], [1.253, 4.799, 7.656], [3.194, 8.684, 12.182], [6.343, 2.382, 22.094], [8.751, 9.355, 19.857], [7.807, 2.38, 23.487], [7.736, 7.581, 20.028], [4.87, 2.039, 17.533], [1.09, 5.883, 22.097], [1.09, 9.387, 22.094], [1.092, 2.386, 22.104], [9.065, 9.396, 21.896], [3.854, 7.636, 23.853], [0.465, 7.436, 16.218], [4.891, 9.419, 18.092], [8.863, 2.469, 14.404], [6.66, 4.128, 23.916], [3.817, 9.397, 21.898], [0.718, 7.682, 18.196], [9.464, 0.764, 16.446], [3.852, 4.134, 23.864], [5.23, 7.631, 22.387], [7.812, 5.88, 23.486], [4.964, 0.86, 20.186], [1.415, 7.635, 23.906], [9.068, 2.384, 21.905], [5.224, 0.633, 22.386], [3.497, 9.399, 16.733], [2.225, 4.696, 16.896], [4.877, 5.677, 17.996], [10.474, 0.636, 22.389], [10.227, 0.69, 20.035], [6.317, 4.221, 18.54], [3.658, 5.897, 19.719], [6.665, 7.631, 23.912], [0.955, 4.033, 18.145], [6.226, 7.712, 18.594], [7.812, 9.384, 23.483], [0.319, 0.627, 18.023], [9.924, 9.261, 18.253], [4.806, 2.646, 14.699], [2.562, 5.883, 23.483], [6.339, 9.382, 22.098], [2.561, 2.384, 23.491], [9.1, 4.135, 23.86], [2.333, 4.351, 19.628], [1.408, 0.633, 23.915], [7.309, 9.416, 18.376], [5.812, 5.48, 14.723], [10.292, 7.612, 20.193], [2.542, 7.201, 18.731], [9.099, 0.632, 23.861], [6.253, 7.55, 16.48], [1.761, 9.736, 17.58], [8.972, 5.88, 19.81], [6.657, 0.633, 23.912], [3.387, 7.822, 15.713], [3.85, 0.636, 23.86], [1.411, 4.137, 23.918], [10.477, 7.636, 22.384], [8.736, 2.432, 19.927], [8.509, 2.576, 16.572], [10.476, 4.132, 22.392], [7.66, 4.233, 20.007], [9.067, 5.886, 21.9], [9.104, 7.637, 23.853], [3.819, 5.881, 21.9], [2.561, 9.388, 23.481], [3.817, 2.388, 21.906], [5.224, 4.129, 22.391], [10.162, 4.089, 20.274], [6.341, 5.879, 22.101], [6.16, 0.558, 18.71], [4.952, 4.078, 20.073], [5.051, 7.366, 20.183], [6.745, 1.201, 15.866], [2.945, 1.485, 13.653], [0.177, 8.763, 12.301], [4.123, 2.894, 11.981], [6.02, 6.434, 11.23], [7.068, 6.004, 15.928], [1.571, 5.56, 12.99], [2.502, 9.899, 13.006], [1.076, 1.977, 14.454], [4.065, 0.445, 15.537], [0.239, 4.246, 13.438], [2.821, 5.027, 14.096], [8.451, 0.241, 14.508], [7.676, 0.635, 20.139], [0.168, 6.882, 13.577], [8.692, 6.48, 15.166], [7.441, 5.968, 18.144], [6.208, 3.122, 12.934], [10.315, 5.82, 18.285], [3.76, 5.777, 15.958], [3.433, 2.397, 19.682], [1.767, 2.032, 18.291]]}, "structure_after_r2SCAN": {"cell_angstrom": [10.5, 10.5, 29.0], "elements": "O O O O Si O Si O O O O O Si O O Si Si Si O Si Si O O O Si O Si O O Si O O O Si O O O O O Si Si O O Si O O O O O Si Si O O O O O O Si Si O Si O O O Si Si O O Si O O Si O Hf Hf O O O O O O O O O O O O Hf O O Hf Hf O O O Hf Hf O O Hf O Hf Hf O Hf Hf Hf Hf O O Hf O Hf O O O O O O O O O O Hf O O O O Hf Hf Hf Hf O O O O Hf O Hf O O Hf O O O Dy Dy O O Nb Nb O O O O O Dy O O O O Dy O Dy Dy O", "tags": "0100111100100001010001101111000100100000111011001000101111110001101011012121122222111221122212221112111211211122221211112111212221121222222121111111111111111111111111", "positions_angstrom": [[7.958, 3.794, 7.442], [6.099, 8.54, 9.814], [5.118, 6.359, 5.142], [9.864, 5.05, 5.892], [2.894, 9.725, 9.282], [0.604, 2.886, 9.393], [10.362, 2.912, 14.44], [6.869, 0.978, 12.532], [9.252, 0.925, 7.594], [0.346, 1.408, 5.461], [2.089, 4.661, 11.295], [6.62, 9.999, 7.456], [1.799, 3.466, 8.405], [5.679, 4.941, 7.231], [5.818, 0.955, 5.283], [9.916, 7.217, 14.83], [1.825, 1.175, 6.138], [6.051, 8.016, 11.334], [1.164, 7.209, 6.349], [4.845, 2.131, 5.834], [5.746, 4.946, 5.598], [6.401, 4.139, 9.483], [9.23, 10.431, 12.312], [1.703, 10.051, 6.144], [1.008, 1.464, 10.066], [4.783, 8.464, 12.262], [7.065, 5.276, 10.532], [9.748, 2.231, 18.051], [5.318, 7.782, 7.472], [0.31, 5.913, 6.923], [3.46, 8.271, 5.797], [10.13, 3.452, 15.974], [8.858, 8.914, 8.623], [5.643, 9.071, 8.405], [2.826, 8.862, 10.616], [2.117, 8.838, 8.223], [7.311, 4.863, 5.134], [4.976, 3.59, 5.082], [1.847, 2.175, 7.426], [2.095, 8.552, 6.624], [9.243, 7.381, 9.26], [7.284, 8.919, 11.933], [7.82, 0.383, 10.002], [9.296, 1.217, 5.964], [7.466, 4.334, 11.762], [3.118, 3.453, 9.373], [4.357, 10.012, 8.723], [9.771, 6.56, 7.949], [8.079, 6.323, 9.769], [6.4, 3.652, 7.915], [5.002, 7.804, 5.872], [8.697, 2.614, 5.388], [10.197, 7.706, 10.508], [8.28, 0.032, 5.415], [10.339, 0.364, 9.918], [7.243, 1.949, 18.206], [9.502, 8.702, 14.341], [9.032, 0.003, 8.946], [7.765, 0.003, 11.594], [7.003, 3.697, 16.367], [6.719, 10.214, 5.819], [3.318, 1.574, 5.56], [5.481, 2.404, 7.344], [1.793, 2.035, 11.436], [5.07, 1.368, 15.844], [8.514, 4.124, 5.946], [2.274, 0.677, 9.459], [6.064, 8.851, 5.194], [2.896, 3.285, 11.003], [2.332, 7.233, 12.473], [1.253, 4.799, 7.656], [3.175, 8.564, 12.17], [6.302, 1.979, 21.924], [8.693, 8.946, 19.685], [7.767, 1.976, 23.316], [7.685, 7.166, 19.834], [4.822, 1.73, 17.446], [1.049, 5.479, 21.927], [1.05, 8.983, 21.924], [1.052, 1.982, 21.934], [9.025, 8.992, 21.726], [3.813, 7.233, 23.683], [0.393, 7.129, 16.067], [4.844, 9.023, 17.867], [8.816, 2.243, 14.302], [6.619, 3.724, 23.746], [3.776, 8.993, 21.727], [0.687, 7.323, 18.047], [9.396, 0.442, 16.284], [3.812, 3.731, 23.693], [5.189, 7.227, 22.217], [7.772, 5.476, 23.315], [4.93, 0.44, 20.007], [1.374, 7.232, 23.736], [9.028, 1.98, 21.734], [5.183, 0.229, 22.216], [3.428, 9.071, 16.538], [2.241, 4.337, 16.728], [4.818, 5.274, 17.884], [10.433, 0.232, 22.218], [10.189, 0.315, 19.871], [6.253, 3.82, 18.402], [3.604, 5.502, 19.579], [6.625, 7.227, 23.742], [0.944, 3.668, 17.961], [6.152, 7.304, 18.42], [7.772, 8.98, 23.313], [0.272, 0.26, 17.862], [9.874, 8.899, 18.089], [4.709, 2.432, 14.678], [2.522, 5.479, 23.313], [6.299, 8.978, 21.927], [2.52, 1.98, 23.321], [9.059, 3.731, 23.69], [2.299, 3.959, 19.465], [1.368, 0.229, 23.745], [7.254, 8.995, 18.187], [5.89, 5.002, 14.451], [10.243, 7.231, 20.018], [2.497, 6.815, 18.597], [9.059, 0.228, 23.691], [6.027, 7.015, 16.28], [1.718, 9.363, 17.44], [8.94, 5.488, 19.635], [6.616, 0.229, 23.742], [3.284, 7.483, 15.54], [3.81, 0.232, 23.689], [1.371, 3.733, 23.748], [10.437, 7.232, 22.214], [8.705, 2.043, 19.767], [8.48, 2.251, 16.456], [10.436, 3.728, 22.222], [7.621, 3.858, 19.83], [9.026, 5.482, 21.73], [9.064, 7.233, 23.683], [3.779, 5.477, 21.73], [2.521, 8.984, 23.311], [3.777, 1.984, 21.735], [5.184, 3.725, 22.221], [10.12, 3.697, 20.108], [6.3, 5.475, 21.931], [6.122, 0.161, 18.534], [4.911, 3.676, 19.939], [5.013, 6.977, 20.012], [6.644, 0.867, 15.757], [2.916, 1.386, 13.576], [0.188, 8.72, 12.301], [4.125, 2.885, 11.96], [6.047, 6.403, 11.249], [7.05, 5.591, 15.76], [1.514, 5.427, 12.915], [2.423, 9.784, 12.948], [1.031, 1.805, 14.356], [3.989, 0.173, 15.405], [0.18, 4.101, 13.385], [2.781, 4.803, 13.96], [8.307, 0.002, 14.389], [7.636, 0.228, 19.947], [0.091, 6.746, 13.415], [8.617, 6.251, 15.018], [7.401, 5.578, 17.926], [6.183, 3.135, 12.972], [10.303, 5.448, 18.129], [3.776, 5.456, 15.82], [3.395, 1.999, 19.525], [1.729, 1.658, 18.107]]}, "notes_on_the_results": {"known_limit": "Where our DFT code holds a lanthanide's 4f shell in the core, it uses pslibrary's PAW files with an added f projector. That projector was set by agreement with VASP, so a repeat in VASP isn't wholly independent. "}, "run_times": ["melt and quench of 2 cells with the learned potential PET-MAD, 64 runs (166 atoms): 2,020 to 5,031 s each on 4 vCPUs (AMD EPYC, Intel Xeon).", "r²SCAN relaxation in our DFT code, 128 runs (166 atoms): 117 to 952 s each on 16 vCPUs (AMD EPYC, Intel Xeon).", "HSE06 single point in our DFT code, 4 runs (166 atoms): 514 to 1,185 s each on 16 vCPUs (AMD EPYC, Intel Xeon)."]}